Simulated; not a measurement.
{"formula": "FeRuO4", "space_group": "P2_1/c", "property": "orbital make-up of the electronic states", "method": {"name": "r²SCAN+U (U = 2.5 eV on Fe), with Löwdin's projections of the states", "program": "our DFT code", "known_error": "In our tests on eleven compounds of Cr to Ni, VASP's U, which acts on other orbitals than our DFT code's, gave the d states 1 to 9 points more of the valence edge, in one made the lowest empty state another band's, and moved the d states' centre up by up to 0.4 eV and the anion's p down by up to 0.6 in the five where those were compared, while another choice of orbitals often changes a share by 10 to 60% of itself."}, "notes": ["Our DFT code projects the states on free atoms' orbitals, made orthogonal by Löwdin's method, and our own script averages over energy, so counts and shares are approximate.", "A shell's centre is the mean energy of the middle 80% of its filled states, over all its element's atoms, and its marks are the means around their 10% and 90% points. Its count includes its share of the bonds, so a formally empty shell has one too.", "What a shell has below the lowest energy that is counted, as in the 2s bands of N, O and F, is left out, so its count can be short.", "Energies are from the valence-band top, and states are counted down to −12 eV. A shell may have gaps between its marks, so its centre is a mean and needn't be a level. Weight in a distant band can pull a mark far out, and the centre too.", "The U lowers the filled states of the shell that it acts on and raises the empty ones, so these figures depend on its size.", "The shares of the highest filled and the lowest empty state are means over any states that are degenerate with them. Those within 0.3 eV can differ, since a flatter band nearby can outweigh that state.", "The rest of the states lies in shells that aren't named, such as most elements' outer s, or in no orbital, as between the atoms. Most metals' empty p shells aren't projected on, so their neighbours' counts and shares take in part of that weight.", "The remaining notes are on the crystal's structure and ground state.", "r²SCAN+U can choose the wrong magnetic order, or give one to a crystal that really has none."], "caution": "The crystal's structure or ground state is in some doubt; see the notes after the results.", "structure": {"cell": {"a": 5.486, "b": 4.571, "c": 5.484, "beta": 113.27}, "sites": [["Fe", "2a", 0, 0, 0], ["Ru", "2d", 0.5, 0, 0.5], ["O", "4e", 0.1616, 0.1924, 0.3592], ["O", "4e", 0.3539, 0.7064, 0.6623]], "relaxed_in": "r²SCAN+U (U = 2.5 eV on Fe)", "starting_structure": "a calculated one from the Alexandria database"}, "values": {"filled_shells": {"Fe 3d": {"electrons_per_atom": 5.6, "centre_eV": -6.23, "lower_mark_eV": -7.7, "upper_mark_eV": -2.3}, "Ru 4d": {"electrons_per_atom": 5.6, "centre_eV": -4.46, "lower_mark_eV": -7.4, "upper_mark_eV": -0.8}, "O 2p": {"electrons_per_atom": 4.9, "centre_eV": -3.7, "lower_mark_eV": -7.0, "upper_mark_eV": -1.1}}, "shares_within_0.3_eV_of_the_valence_band_top_percent": {"O 2p": 63, "Ru 4d": 33, "Fe 3d": 3, "the rest": 2}, "shares_within_0.3_eV_of_the_conduction_band_bottom_percent": {"Ru 4d": 63, "O 2p": 24, "Fe 3d": 9, "the rest": 5}, "shares_of_the_highest_filled_state_percent": {"O 2p": 68, "Ru 4d": 15, "Fe 3d": 13, "the rest": 3}, "shares_of_the_lowest_empty_state_percent": {"Ru 4d": 59, "O 2p": 19, "Fe 3d": 17, "the rest": 5}}, "ground_state": {"method": "r²SCAN+U", "program": "our DFT code", "energy_above_hull_meV_per_atom": 0, "magnetic_order": "antiferromagnetic"}, "notes_on_the_results": {"notes": ["The remaining notes are on the crystal's structure and ground state.", "The electrons with a U may settle in several states, and this is the lowest that a search found in this cell.", "The crystal has moments on Ru, which has no U, and in our tests on such compounds the gap in r²SCAN+U was typically a third of HSE06's.", "The ground state leaves out spin–orbit coupling, which is strong on Ru, and can change or remove the moments, and with them the order and any gap."]}, "run_times": {"this_property": ["Our DFT code, r²SCAN+U single point with density of states (12 atoms, 252 k-points, 1,452-point k-mesh for the density of states, spin-polarised): 76 s on 16 vCPUs (AMD EPYC)."]}}